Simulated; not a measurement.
{"formula": "C6H8N2O", "space_group": "P2_1/c", "property": "spin–orbit splittings at the band edges", "method": {"name": "r²SCAN with spin–orbit coupling", "program": "dft", "known_error": "In our tests on 11 semiconductors with no atom heavier than tellurium, r²SCAN's split-off energies were typically 5% under the measured ones (in Carrier and Wei, arXiv:cond-mat/0403409), while its gaps are usually too narrow, and its spin splittings have had only one test against measurement (Sakano et al., arXiv:1205.3005)."}, "notes": ["The bands, and so the gap, were made self-consistent with spin–orbit coupling, with no atom moved.", "The crystal has an inversion, which with time reversal keeps every level twofold, so no band's spins are split.", "Coordinates of k are in the reciprocal axes of the conventional cell.", "The remaining notes are on the crystal's structure and ground state.", "In a crystal of molecules, the gap in r²SCAN+rVV10 was typically 35 to 45% narrower than by G₀W₀ in our tests."], "structure": {"cell": {"a": 6.864, "b": 4.641, "c": 18.682, "beta": 93.49}, "sites": [["C", "4e", 0.0202, 0.1852, 0.3934], ["C", "4e", 0.0414, 0.1616, 0.8295], ["C", "4e", 0.2068, 0.2075, 0.7929], ["C", "4e", 0.3159, 0.5425, 0.8833], ["C", "4e", 0.3479, 0.0967, 0.3195], ["C", "4e", 0.4579, 0.7425, 0.4173], ["H", "4e", 0.0711, 0.512, 0.6895], ["H", "4e", 0.1364, 0.656, 0.017], ["H", "4e", 0.2257, 0.6055, 0.5823], ["H", "4e", 0.2265, 0.092, 0.7434], ["H", "4e", 0.2885, 0.0983, 0.6024], ["H", "4e", 0.3905, 0.5288, 0.4141], ["H", "4e", 0.4785, 0.0547, 0.2916], ["H", "4e", 0.4819, 0.7061, 0.9746], ["O", "4e", 0.3635, 0.2258, 0.1162], ["N", "4e", 0.148, 0.711, 0.0704], ["N", "4e", 0.1559, 0.4995, 0.9198]], "relaxed_in": "r²SCAN+rVV10", "starting_structure": "a measured one from the Crystallography Open Database"}, "values": {"r²SCAN_gap_without_the_coupling_eV": 3.46, "r²SCAN_gap_with_the_coupling_eV": 3.46, "valence_top_at": "Γ", "conduction_bottom_at": "near k = (0.17, 0, −0.17)", "valence_spin_splitting_meV": 0, "valence_spin_splitting_coefficient_α_eV_Å": 0, "conduction_spin_splitting_meV": 0, "conduction_spin_splitting_coefficient_α_eV_Å": 0}, "ground_state": {"method": "r²SCAN+rVV10", "program": "dft", "energy_above_hull_meV_per_atom": 162, "magnetic_order": "none"}, "notes_on_the_results": {"notes": ["Without the coupling, neither edge is a threefold level that lies clear of the other bands, so no split-off energy is given.", "The remaining notes are on the crystal's structure and ground state.", "Its volume ends 7% smaller than in the measured structure from which it began. The calculation leaves out thermal and zero-point expansion."]}, "run_times": {"this_property": ["r²SCAN single point, 2 runs (68 atoms): 10 s (16 k-points) and 10 s (70 k-points) on 16 vCPUs.", "r²SCAN single point with band energies, 3 runs (68 atoms, 16 k-points): from 5 s (bands at 10 k-points) to 17 s (bands at 45 k-points) on 16 vCPUs, summing to 37 s.", "r²SCAN+SOC single point with band energies (68 atoms, 16 k-points, with a search for the band edges over many further k-points): 28 s on 16 vCPUs (Intel Xeon).", "Together these used 23 vCPU-minutes."]}}